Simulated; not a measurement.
{"formula": "ScHfPt", "space_group": "Pnma", "property": "optical response and colour of a metal", "method": {"name": "r²SCAN", "program": "dft", "known_error": "In our tests on 21 metals, its reflectance near 633 nm missed the measured one by 4 percentage points in the median, but by 19 to 28 in copper, TiN and AuAl₂, and in an earlier test by 38 in VN."}, "notes": ["The spectrum is that of independent particles, without local fields or spin–orbit coupling. The free electrons' damping isn't calculated, but taken as 0.1 eV. The transitions between bands are smeared by 0.1 eV, and their lifetimes, which would smooth peaks and dips, are left out.", "A reflectance is a flat surface's at normal incidence, and the colour is that of its mirror reflection in daylight. They and ε are means over polarisations. The film is free-standing and has that mean ε, and the sunlight is AM1.5G. The sphere is far smaller than the wavelength, and a value for a range is a mean over photon energy.", "The lowest plasmon is taken as the first energy at which ε₁ rises through zero with an ε₂ under 2, or under 5 if that zero is sharp. The strongest peak of energy loss can lie far higher. Over 8 eV ε₁ often grazes zero, so the plasmon can be many eV wide, and another zero could have counted. Its energy hasn't been tested against measurement."], "structure": {"cell": {"a": 6.654, "b": 4.595, "c": 8.03}, "sites": [["Sc", "4c", 0.0143, 0.25, 0.1797], ["Hf", "4c", 0.1512, 0.25, 0.5812], ["Pt", "4c", 0.2566, 0.25, 0.9094]], "relaxed_in": "r²SCAN", "starting_structure": "a guess, made by putting other elements into another crystal's structure, and relaxing or resizing it with learned potentials"}, "values": {"unscreened_plasma_energy_of_free_electrons_eV": 2.39, "least_unscreened_plasma_energy_over_polarisations_eV": 2.1, "polarisation_of_plasmon_and_onset": "along b", "lowest_plasmon_eV": 13.83, "interband_onset_eV": null, "reflectance_percent": {"450 nm": 40, "550 nm": 46, "633 nm": 48, "650 nm": 48}, "permittivity_at_633_nm": {"ε1": 4.2, "ε2": 17}, "interband_ε2": {"0.5 eV": 34, "0.75 eV": 22, "1 eV": 22, "1.25 eV": 21, "1.5 eV": 20, "2 eV": 17, "3 eV": 11, "5 eV": 13}, "colour_CIELAB": {"L*": 73, "a*": 0, "b*": 6, "C*": 6}, "sunlight_absorbed_by_an_opaque_piece_percent": 52, "daylight_through_a_10_nm_film_percent": 29, "width_of_hyperbolic_range_eV": 0.0, "absorption_of_a_small_sphere_in_water_um2_per_um3": {"400 to 700 nm": 15, "700 to 1350 nm": 5.4}, "mean_interband_ε2_from_800_to_2500_nm": 22}, "ground_state": {"method": "r²SCAN", "program": "dft", "energy_above_hull_meV_per_atom": 0, "magnetic_order": "none"}, "notes_on_the_results": {"notes": ["The free electrons' plasma energy is 2.39 eV (2.1 along a, 2.7 along b and 2.3 along c). The plasmon is given for light polarised along b, where the crystal conducts best. That polarisation's ε₁ first rises through zero at 0.82 eV, but with an ε₂ of 15 that is too damped to count as a plasmon. The lowest zero that is sharp, or has little loss, is the plasmon at 13.83 eV.", "Up to 8 eV, the mean ε₂ of the transitions between bands has a local peak of 13 at 5.0 eV. For light polarised along b, the ε₂ of the transitions between bands is already over 1 at 0.3 eV, the lowest energy that is looked at, so no onset is given. A clear window, in which it stays under 1 just above the plasmon, is looked for only where the plasmon lies under 5 eV.", "At 633 nm, depending on the polarisation, it reflects 50% along a, 43% along b and 50% along c, a contrast of 7 points.", "The absorption of a small sphere of it in water has no strong, clear peak between 0.5 and 5 eV, but rises to 36 μm² per μm³ by 5 eV. The sphere's plasmon needs ε₁ near −3.5 and a small ε₂.", "From 0.44 eV to 0.81 eV, ε₁ is negative for one polarisation and positive for another, and that is the widest of several such stretches. But to count as hyperbolic it has to be larger in size than ε₂ in both, and no such range is 0.05 eV wide. Within that stretch it comes nearest at 0.68 eV, where ε is 12 + 26i along a, −9.6 + 21i along b and 1.5 + 30i along c."]}, "run_times": {"this_property": ["r²SCAN single point with independent-particle optics (12 atoms, 240 k-points, 120-point k-mesh for the optics, 242 bands, k·p interpolation between the k-points): 2.7 min on 4 vCPUs (AMD EPYC)."]}}